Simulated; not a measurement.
{"formula": "La4ScZn5", "space_group": "P4/mmm", "property": "relaxed structure and formation energy", "method": {"name": "r²SCAN", "program": "dft", "known_error": "On alloys and other crystals with few anions or none in our tests, it missed measured formation enthalpies by 0.05 eV per atom and volumes by 1.5% on average. Its competing phases and elements may have used any of our builds. Put on one zero, their energies agreed within 0.13 meV per atom in nine of ten, but about one magnetic run in fifty ended in another state."}, "notes": ["A learned potential took the relaxation's first steps, and DFT finished it. No distortion of lower symmetry was looked for, except any that an order of spins or orbitals brings, so the crystal may be unstable against one.", "The hull is built from a list of measured and predicted phases of these elements, in the same method. Most of those were relaxed by a learned potential and then loosely by DFT, which in a few left the potential's cell as it was.", "In our tests the cohesive energies of 22 transition metals missed by 0.4 eV per atom on average, and a compound carries its elements' errors in proportion.", "The states at the Fermi level are averaged over about 0.1 eV.", "A label such as La1 counts that element's sites, in the structure's order.", "The formation energy is relative to double hcp La, hcp Sc (ferromagnetic in r²SCAN, unlike the real metal; the moments lower that metal by about 40 meV per Sc atom) and hcp Zn.", "Our list of phases has no other structure of this formula, so none was compared."], "caution": "Some of these results are doubtful; see the notes after them.", "values": {"formation_energy_eV_per_atom": -0.317, "energy_above_hull_meV_per_atom": 28, "cohesive_energy_eV_per_atom": 3.03, "band_gap_eV": 0.0, "states_at_fermi_level_per_eV_per_atom": 0.98, "unenhanced_sommerfeld_coefficient_mJ_per_K2_per_mol_of_atoms": 2.32, "density_g_per_cm3": 6.24, "volume_Å3_per_atom": 24.69, "magnetic_order": "ferromagnetic", "kind_of_order_is_decided_in_this_method": false, "net_moment_μB_per_formula_unit": 0.71, "dimensions_of_bonding": 3, "is_polar": false, "nearest_neighbours_Å": {"Zn–Zn": 2.8, "Sc–Zn": 2.93, "La–Zn": 3.21}, "neighbours": {"La1": "8 Zn (4 at 3.24 and 4 at 3.31 Å), 1 Sc at 3.48 Å and 5 La (4 at 3.64 and 1 at 3.89 Å)", "La2": "8 Zn (4 at 3.21 and 4 at 3.23 Å) and 6 La (4 at 3.64 and 2 at 3.89 Å)", "Sc": "8 Zn at 2.93 Å, 2 La at 3.48 Å and 4 Sc at 3.64 Å", "Zn1": "8 La at 3.23 Å", "Zn2": "1 Zn at 2.80 Å, 4 Sc at 2.93 Å and 4 La at 3.31 Å", "Zn3": "8 La (4 at 3.21 and 4 at 3.24 Å)"}, "lowest_mixture_of_other_formulas": [{"formula": "LaZn", "space_group": "Pm-3m", "share_of_atoms": 0.8, "formation_energy_eV_per_atom": -0.329, "structure_is_from": "the Materials Project"}, {"formula": "ScZn", "space_group": "Pm-3m", "share_of_atoms": 0.2, "formation_energy_eV_per_atom": -0.407, "structure_is_from": "the Materials Project"}], "energy_above_that_mixture_meV_per_atom": 28}, "structure": {"cell": {"a": 3.64, "c": 18.639}, "sites": [["La", "2g", 0, 0, 0.187], ["La", "2g", 0, 0, 0.3957], ["Sc", "1a", 0, 0, 0], ["Zn", "1d", 0.5, 0.5, 0.5], ["Zn", "2h", 0.5, 0.5, 0.0752], ["Zn", "2h", 0.5, 0.5, 0.2927]], "relaxed_in": "r²SCAN", "before_relaxation": {"source": "a calculated one from the Alexandria database", "space_group": "P4/mmm", "cell": {"a": 3.665, "c": 18.563}, "sites": [["La", "2g", 0, 0, 0.1873], ["La", "2g", 0, 0, 0.3959], ["Sc", "1a", 0, 0, 0], ["Zn", "1d", 0.5, 0.5, 0.5], ["Zn", "2h", 0.5, 0.5, 0.0767], ["Zn", "2h", 0.5, 0.5, 0.2928]]}}, "notes_on_the_results": {"notes": ["The magnetic order is undecided, since the lowest states are too close to rank with confidence. DFT often gives a metal weak moments that the real one lacks, so this one's may not be real."]}, "run_times": {"relaxation_and_ground_state": ["The learned potential PET-MAD, first guess at the structure, which DFT may not use (10 atoms): 14 s on 4 vCPUs (AMD EPYC).", "r²SCAN single point, 10 runs: from 11 s (10 atoms, 128 k-points, light settings) to 98 s (10 atoms, 128 k-points, spin-polarised, light settings) on 4 vCPUs, summing to 6.3 min.", "r²SCAN single point, 3 runs (spin-polarised): from 11 s (20 atoms, 81 k-points, light settings) to 34 s (10 atoms, 392 k-points) on 16 vCPUs (AMD EPYC), summing to 75 s.", "r²SCAN relaxation (10 atoms, 162 k-points, spin-polarised, 5 steps): 26 s on 16 vCPUs (AMD EPYC).", "r²SCAN single point with band energies (10 atoms, 392 k-points, bands at 124 k-points, spin-polarised): 59 s on 16 vCPUs (AMD EPYC).", "Together these used 69 vCPU-minutes."]}}